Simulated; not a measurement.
{"formula": "Sc3GaAl2", "space_group": "P4/mmm", "property": "plasma frequency and Fermi velocity", "method": {"name": "r²SCAN", "program": "The DFT code and BoltzTraP2 26.3.1", "known_error": "In our tests on 28 metals, its plasma frequencies missed the measured ones by 13% in the median and were mostly too high, most of all in the magnets Fe and FeSn, at 1.7 and 2.6 times the measured."}, "notes": ["BoltzTraP2 interpolated the bands from 429 irreducible k-points. The sums over the Fermi surface are at 300 K, without spin–orbit coupling. The plasma frequency is Drude's, unscreened. All electrons are taken to have one mean free path λ, which isn't calculated. Correlations that make electrons heavier are left out."], "values": {"plasma_frequency_eV": 3.49, "rms_fermi_velocity_1e5_m_per_s": 4.84, "resistivity_times_mean_free_path_1e-16_ohm_m2": 21.0, "lowest_plasma_frequency_eV": 3.45, "highest_plasma_frequency_eV": 3.51, "resistivity_times_mean_free_path_along_best_axis_1e-16_ohm_m2": 20.7, "resistivity_times_mean_free_path_along_worst_axis_1e-16_ohm_m2": 21.1}, "structure": {"cell": {"a": 3.357, "c": 10.093}, "sites": [["Sc", "1a", 0, 0, 0], ["Sc", "2g", 0, 0, 0.3371], ["Ga", "1d", 0.5, 0.5, 0.5], ["Al", "2h", 0.5, 0.5, 0.1671]], "relaxed_in": "r²SCAN", "starting_structure": "a calculated one from the Alexandria database"}, "ground_state": {"method": "r²SCAN", "program": "dft", "energy_above_hull_meV_per_atom": 39, "magnetic_order": "none"}, "notes_on_the_results": {"notes": ["The plasma frequency is 3.51 eV in the ab plane and 3.45 along c, with a root mean square of 3.49. On their own k-mesh, these sums have 0.38 states per eV and atom at the Fermi level.", "The resistivity times λ is 21.1 × 10⁻¹⁶ Ω m² in the ab plane and 20.7 along c, with a harmonic mean of 21.0."]}, "run_times": {"this_property": ["r²SCAN single point with band energies, 2 runs (6 atoms, 392 k-points): 7 s (bands at 72 k-points) and 11 s (bands at 180 k-points) on 4 vCPUs (AMD EPYC).", "r²SCAN single point with band energies, 3 runs (6 atoms, 392 k-points): from 7 s (bands at 429 k-points) to 10 s (bands at 320 k-points) on 16 vCPUs (AMD EPYC), summing to 25 s.", "BoltzTraP2, band interpolation and Boltzmann transport, 3 runs (6 atoms, 5 bands): from 4 s (72 irreducible k-points) to 4 s (429 irreducible k-points) on 4 vCPUs (AMD EPYC), summing to 12 s.", "Together these used 8.7 vCPU-minutes."]}}